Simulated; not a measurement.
{"formula": "CsNa2LaCl6", "space_group": "R3", "property": "refractive index and optical absorption", "method": {"name": "r²SCAN+rVV10 by independent particles, moved to HSE06's gap, without excitons, local fields, phonons or spin–orbit coupling", "program": "dft", "known_error": "In our tests on 54 crystals with direct gaps over 1.2 eV, it missed the refractive index measured below the gap by 3% on average, while Abbe numbers were about a quarter too high, and absorption near the edge was often only half the measured."}, "notes": ["r²SCAN+rVV10 misplaces the f levels of La, so the transitions from or to them are unreliable.", "The onsets rest on HSE06's gap, which is too narrow in such halides, and leave out excitons, which lower a real edge and so take back part of that error. In our tests on five, that gap lay from 1.5 eV under the measured edge of absorption to 0.3 above it.", "Coordinates of k are in the reciprocal axes of the conventional cell.", "The remaining notes are on the crystal's structure and ground state.", "The gap of a halide in r²SCAN+rVV10 is typically 25 to 35% too narrow, by our tests."], "values": {"refractive_index_at_long_wavelengths": 1.63, "electronic_permittivity": 2.64, "refractive_index_at_589_nm": 1.64, "refractive_index_at_589_nm_by_polarisation": {"across c": 1.65, "along c": 1.64}, "birefringence_at_long_wavelengths": 0.006, "birefringence_at_589_nm": 0.006, "abbe_number": 50, "onset_of_direct_absorption_at_1_per_μm_eV": 6.62, "onset_above_band_gap_eV": 0.05, "onset_of_direct_absorption_at_10_per_μm_eV": 6.72, "direct_absorption_at_589_nm_per_μm": 0, "efficiency_of_an_ideal_solar_cell_0.5_μm_thick_by_direct_absorption_percent": 0.0}, "structure": {"cell": {"a": 7.27, "c": 19.415}, "sites": [["Cs", "3a", 0, 0, 0], ["Na", "3a", 0, 0, 0.2224], ["Na", "3a", 0, 0, 0.7378], ["La", "3a", 0, 0, 0.5387], ["Cl", "9b", 0.0167, 0.3343, 0.8101], ["Cl", "9b", 0.1281, 0.7814, 0.3043]], "relaxed_in": "r²SCAN+rVV10", "starting_structure": "a calculated one from the Alexandria database"}, "ground_state": {"method": "r²SCAN+rVV10", "program": "dft", "energy_above_hull_meV_per_atom": 61, "magnetic_order": "none"}, "notes_on_the_results": {"notes": ["Every transition is moved up by 1.62 eV, which makes the least direct gap 6.60 eV, as in HSE06. The band gap in HSE06 is 6.57 eV, and without phonons nothing is absorbed between the two.", "The transition across r²SCAN+rVV10's least direct gap, at a point near k = (0, 0.28, 0.72), is forbidden or nearly so: its Kane energy 2|p|²/m is under 0.01 eV. The first transition at that point whose mean Kane energy is 1 eV or more lies 2.10 eV higher.", "The polarisations' onsets lie close together: their spread, from where one reaches 1 per μm to where all do, is 0.03 eV.", "Up to 14 eV, the mean ε₂, smoothed by 0.1 eV, has peaks of 0.89 at 6.9 eV, 2.8 at 8.2 eV and 4.0 at 10.2 eV.", "Spin–orbit coupling, which is left out, narrows the band gap by 0.05 eV, but hardly changes the least direct one."]}, "run_times": {"this_property": ["HSE06 single point with band energies (10 atoms, 25 k-points, bands at 5 k-points): 23 s on 16 vCPUs (Intel Xeon).", "r²SCAN+rVV10 single point with independent-particle optics (10 atoms, 4×4×4 k-mesh, 105 bands, k·p interpolation between the k-points): 72 s on 4 vCPUs (Intel Xeon).", "r²SCAN+rVV10 single point with independent-particle optics (10 atoms, 4×4×4 k-mesh, 1 k-point for the optics, 41 empty bands): 73 s on 4 vCPUs (Intel Xeon).", "Together these used 16 vCPU-minutes."]}}